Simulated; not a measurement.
{"formula": "Fr2NaCmF6", "space_group": "Fm-3m", "property": "refractive index and optical absorption", "method": {"name": "r²SCAN by independent particles, moved to HSE06's gap, without excitons, local fields, phonons or spin–orbit coupling", "program": "dft", "known_error": "We have no test on magnets, and in our tests on 54 other crystals with direct gaps over 1.2 eV, it missed the refractive index measured below the gap by 3% on average."}, "notes": ["In a magnet one shift for all transitions is crude, and those within an ion's own shell, which colour many such crystals, are missing. If p, d or f levels of Cm form a band edge, spin–orbit coupling mixes them, which can brighten a weak or forbidden transition, though not one that parity forbids. r²SCAN misplaces the f levels of Cm, so the transitions from or to them are unreliable.", "Spin–orbit coupling, which is left out, narrows the band gap by an estimated 0.74 eV, and may move the onsets by as much.", "The onsets share the error of HSE06's gap. We have no test on such magnets, and in our tests on four magnetic dioxides of actinides HSE06 missed the measured gap by 0.3 eV on average.", "The remaining notes are on the crystal's structure and ground state.", "Nearly all the compounds of Cm and Fr from which the hull is built are copies of like elements' compounds, so a missing competing phase is likelier than usual.", "The gap of a halide in r²SCAN is typically 25 to 35% too narrow, by our tests.", "With spin–orbit coupling a gap in r²SCAN is usually too narrow, so it needn't be nearer the real one than the gap without.", "r²SCAN can choose the wrong magnetic order, or give one to a crystal that really has none."], "caution": "The crystal's structure or ground state is in some doubt; see the notes after the results.", "values": {"refractive_index_at_long_wavelengths": 1.56, "electronic_permittivity": 2.43, "refractive_index_at_589_nm": 1.57, "abbe_number": 80, "onset_of_direct_absorption_at_1_per_μm_eV": 7.79, "onset_above_band_gap_eV": 1.63, "onset_of_direct_absorption_at_10_per_μm_eV": 7.86, "direct_absorption_at_589_nm_per_μm": 0, "efficiency_of_an_ideal_solar_cell_0.5_μm_thick_by_direct_absorption_percent": 0.0}, "structure": {"cell": {"a": 9.262}, "sites": [["Fr", "8c", 0.25, 0.25, 0.25], ["Na", "4a", 0, 0, 0], ["Cm", "4b", 0.5, 0.5, 0.5], ["F", "24e", 0.2539, 0, 0]], "relaxed_in": "r²SCAN", "starting_structure": "a guess, made by putting other elements into another crystal's structure, with its cell estimated from like compounds, by learned potentials and a fit to DFT's volumes"}, "ground_state": {"method": "r²SCAN", "program": "dft", "energy_above_hull_meV_per_atom": 0, "magnetic_order": "ferromagnetic", "kind_of_order_is_decided_in_this_method": false}, "notes_on_the_results": {"notes": ["Every transition is moved up by 1.59 eV, which makes the least direct gap 6.15 eV, as in HSE06. That is also its band gap.", "The transition across r²SCAN's least direct gap, at Γ, is weak: its Kane energy 2|p|²/m is 0.40 eV, as a mean over polarisations. That is summed over the 3 transitions within about 0.03 eV of the lowest. The first transition at that point whose mean Kane energy is 1 eV or more lies 1.72 eV higher.", "Direct absorption that is under 1 per μm, but can still matter in a thick piece, begins at the least direct gap of 6.15 eV.", "Up to 13 eV, the mean ε₂, smoothed by 0.1 eV, has peaks of 0.92 at 8.0 eV, 1.4 at 8.4 eV, 0.78 at 9.5 eV and 3.3 at 11.8 eV.", "The remaining notes are on the crystal's structure and ground state.", "The magnetic order is undecided, since the lowest states are too close to rank with confidence."]}, "run_times": {"this_property": ["HSE06 single point with band energies (10 atoms, 3×3×3 k-mesh, bands at 4 k-points, spin-polarised): 94 s on 16 vCPUs (AMD EPYC).", "r²SCAN single point with independent-particle optics, 2 runs (10 atoms, 6×6×6 k-mesh, spin-polarised): 68 s (1 k-point for the optics, 36 empty bands) and 6.6 min (51 empty bands, k·p interpolation between the k-points) on 4 vCPUs (Intel Xeon).", "Together these used 56 vCPU-minutes."]}}